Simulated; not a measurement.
{"formula": "La2Rh3Ir2B4", "space_group": "Fmmm", "property": "electric field gradients and quadrupole couplings", "method": {"name": "r²SCAN", "program": "dft", "known_error": "These runs use's own PAW data, which differ from the ground state's."}, "notes": ["The gradients are for atoms at rest. Vzz is the tensor's principal value of largest size. A coupling is the size of eQVzz/h, for the isotope's tabulated quadrupole moment Q (Stone, IAEA, INDC(NDS)-0833, 2021). A site's number counts its element's sites in the structure's order.", "Spin–orbit coupling is left out, which can move the gradients at and beside Ir. In our tests it moved some heavy elements' by next to nothing, and Bi's in Bi₂Se₃ by over half."], "caution": "Some of these results are doubtful; see the notes after them.", "structure": {"cell": {"a": 5.553, "b": 10.039, "c": 11.329}, "sites": [["La", "8i", 0, 0, 0.3571], ["Rh", "4a", 0, 0, 0], ["Rh", "8f", 0.25, 0.25, 0.25], ["Ir", "8e", 0.25, 0.25, 0], ["B", "16m", 0, 0.1632, 0.1287]], "relaxed_in": "r²SCAN", "starting_structure": "a calculated one from the Open Quantum Materials Database"}, "values": {"sites": {"La": {"Vzz_1e21_V_per_m2": -21.0, "asymmetry": 0.81, "isotope": "139La", "quadrupole_coupling_size_MHz": 105, "highest_NQR_line_MHz": 20.8}, "Rh1": {"Vzz_1e21_V_per_m2": -6.19, "asymmetry": 0.68}, "Rh2": {"Vzz_1e21_V_per_m2": 4.94, "asymmetry": 0.13}, "Ir": {"Vzz_1e21_V_per_m2": 16.7, "asymmetry": 0.19, "Vzz_axis": "along b", "isotope": "191Ir", "quadrupole_coupling_size_MHz": 330, "highest_NQR_line_MHz": 166}, "B": {"Vzz_1e21_V_per_m2": 0.42, "asymmetry": 0.45, "isotope": "11B", "quadrupole_coupling_size_MHz": 0.409, "highest_NQR_line_MHz": 0.211}}}, "ground_state": {"method": "r²SCAN", "program": "dft", "energy_above_hull_meV_per_atom": 31, "magnetic_order": "none"}, "notes_on_the_results": {"notes": ["By Löwdin's projections in the DFT code, Ir's d orbitals hold 7.82 electrons, and dxy + dx²−y² − (dxz + dyz)/2 − dz² is −0.19, with z along the axis of Vzz. These counts move charge from anions to cations, so they compare only between sites with like neighbours, and to about 0.03 electron. A positive imbalance makes Vzz more positive, but uneven p orbitals, which aren't counted, often outweigh it.", "The gradient at Ir is less sure than the known error says.", "At La, Rh1, Rh2 and B, a coarser mesh of k-points may change the gradient by up to a quarter, or by 0.04 × 10²¹ V/m² where it is small.", "Where the asymmetry is near 1, Vzz's sign and axis say little.", "The remaining notes are on the crystal's structure and ground state.", "Another structure of this formula, one from OQMD in space group Fmmm too but with its atoms arranged differently, lies 29 meV per atom below the crystal."]}, "run_times": {"this_property": ["r²SCAN single point with electric field gradients (11 atoms, 1,372 k-points): 1.9 min on 4 vCPUs (Intel Xeon).", "r²SCAN single point with electric field gradients on a coarser k-mesh as a check (11 atoms, 640 k-points): 49 s on 4 vCPUs (Intel Xeon).", "r²SCAN single point (11 atoms, 640 k-points): 15 s on 16 vCPUs (AMD EPYC).", "Together these used 15 vCPU-minutes."]}}